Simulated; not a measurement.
{"material": "amorphous SiO₂/largely crystalline HfO₂ with an oxide layer of 50% Li and 50% P", "family": "dipole layers between amorphous silica and largely crystalline hafnia", "design": {"dopant": "Li", "codopant": "P", "share": 50}, "added_cations_1e14_per_cm2": {"Li": 3.63, "P": 3.63}, "method": "Learned potentials made this structure. NEP89 quenched the two films, and PET-MAD relaxed them, and then, with every mass set to 25 u, melted the middle of the stack at 5000 K, held it at 3200 K for 4.5 ps, cooled it to 1400 K in 9 ps and then to 100 K, and relaxed it. r²SCAN at 500 eV (PAW, Γ point, dipole correction) then relaxed it for up to 12 steps, towards 0.12 eV/Å. Atoms tagged 0 stayed where the potentials put them, and those tagged 2 moved as one body. The undoped stacks' and crystalline oxides' values were calculated beforehand in the DFT code, with the same PAW files. A threshold shift is the vacuum step of a blank, which is the same stack with a layer of HfO₂, less this stack's. In trials with P alone, no chain of bonds joined the silica to the hafnia in 3 of 16 cells. The shift of such a cell is that of two separate faces with the oxide between them, and not of a bonded gate stack.", "check_against_measurements": "This method missed its check: for six elements, differences between mean shifts were 0.32 V off, where 0.25 was allowed and predicting no change gives 0.44. That supports a large change's direction, and not its size. The other quantities are unchecked. No measured shift was compared for Li. No measured shift was compared for P.", "limits": "There is no silicon channel, gate metal or fixed charge, and the layer was put at the interface by hand. The potentials have no explicit long-range electrostatics. PET-MAD's energies favour large dipoles more than r²SCAN's do, so it probably exaggerates differences between layers. The slab's free faces can set its gap. The melt's height is fixed by an assumed volume for each oxide, which the added thickness mostly repeats.", "note": "This is one small glass. Its step scatters from glass to glass by 0.6 to 1.2 V, depending on the layer, so only the mean of many is a prediction. A state's shares are as the DFT code divides it among the atoms, and another division would give other shares.", "zero_of_the_shifts": "The blank only adds HfO₂ to HfO₂, which should shift nothing, yet its vacuum step lies 0.26 ± 0.05 V from that of the stack with no layer, for an unknown cause. So the zero of these shifts is unsure by about that much, and those from the blank were mostly more negative than the measured ones.", "threshold_shift_of_all_cells_V": {"mean": -0.717, "standard_error": 0.1, "cells": 127, "mean_from_the_stack_with_no_layer": -0.445}, "r2SCAN": {"vacuum_step_hafnia_less_silica_eV": -1.078, "slab_gap_eV": 3.766, "highest_filled_state_shares": {"O": 0.93, "Si": 0.05, "Hf": 0.0, "P": 0.0, "Li": 0.02}, "lowest_empty_state_shares": {"O": 0.41, "Si": 0.0, "Hf": 0.58, "P": 0.01, "Li": 0.0}, "threshold_shift_V": -0.53, "largest_force_left_eV_per_angstrom": 0.094, "dopants": {"Li": {"effective_coordination_number": 2.82, "oxygen_bond_angstrom": 1.887, "share_of_its_oxygens_on_Si": 0.1, "share_of_its_oxygens_on_Hf": 0.6}, "P": {"effective_coordination_number": 3.89, "oxygen_bond_angstrom": 1.534, "share_of_its_oxygens_on_Si": 0.13, "share_of_its_oxygens_on_Hf": 0.6}}, "Si_O_Si_bridges": 46, "oxygens_on_one_Si": 4, "O_O_bonds": 0}, "structure_from_the_learned_potentials": {"cell_angstrom": [10.5, 10.5, 29.0], "elements": "O O O Si O Si O Si O O O Si Si O Si O Si O O Si O O O Si Si O O O Si Si O Si O Si O Si O Si O Si O O Si O Si O O O O Si O O O O O O O O O O Si O Si O Si O O O O O Si O Hf Hf O Hf O O O O O O Hf O Hf Hf O Hf O Hf O O O O O Hf Hf Hf O O Hf O Hf O O O O Hf Hf O O O Hf O O O Hf O O Hf O O O Hf O O O O O O Hf O Hf O O O Hf O O Hf O O Hf O P O O O P Li O O Li O O P O Li O P O O Li O", "tags": "11101001101000111110100100000011100101010110010010110101001111001000111022211212212212111122111211121212112121212212112221222121211121221212122111111111111111111111", "positions_angstrom": [[3.203, 5.558, 12.623], [4.483, 0.562, 10.007], [6.097, 7.903, 10.456], [3.048, 6.274, 8.665], [6.049, 3.454, 11.624], [3.704, 4.766, 6.2], [3.866, 1.414, 7.711], [6.339, 7.514, 12.027], [2.633, 8.139, 12.737], [5.513, 8.206, 5.586], [6.164, 0.833, 12.455], [8.765, 9.824, 6.518], [5.03, 0.634, 8.527], [2.208, 0.648, 5.762], [3.542, 6.963, 13.366], [7.276, 8.74, 12.508], [5.591, 6.991, 9.219], [0.093, 8.987, 12.621], [8.369, 1.603, 10.047], [8.962, 6.721, 6.709], [5.637, 1.553, 16.173], [8.94, 5.704, 7.989], [10.147, 10.12, 5.674], [1.973, 5.466, 11.552], [7.987, 1.631, 8.505], [7.657, 6.452, 5.739], [0.04, 3.918, 9.146], [5.44, 9.821, 7.636], [5.764, 9.775, 6.029], [8.961, 4.293, 8.786], [5.084, 7.386, 13.05], [6.694, 4.786, 10.929], [10.046, 10.138, 9.925], [3.611, 1.467, 6.11], [2.461, 5.691, 5.597], [5.312, 2.213, 12.412], [8.666, 0.412, 7.708], [9.497, 0.813, 10.884], [1.766, 6.825, 7.844], [1.043, 9.714, 9.462], [6.324, 6.992, 7.783], [8.074, 4.447, 10.148], [3.134, 1.353, 10.504], [6.371, 1.542, 8.578], [6.106, 6.777, 6.177], [2.061, 0.187, 10.271], [8.414, 3.063, 7.856], [5.112, 5.533, 5.774], [2.61, 5.691, 10.089], [1.471, 6.856, 6.235], [5.671, 5.471, 9.857], [1.364, 8.331, 10.249], [4.819, 0.511, 5.434], [1.228, 4.062, 11.606], [8.879, 8.308, 7.114], [3.786, 1.936, 11.906], [3.632, 4.993, 7.821], [3.628, 3.132, 5.788], [0.821, 6.518, 11.935], [0.14, 1.925, 11.086], [1.164, 8.125, 11.907], [7.028, 5.99, 12.049], [1.202, 9.896, 6.18], [1.726, 8.403, 5.7], [7.394, 10.349, 12.904], [1.096, 9.805, 7.784], [4.09, 7.516, 8.864], [7.354, 10.024, 5.701], [8.741, 0.407, 12.235], [2.359, 2.615, 9.802], [0.896, 3.138, 10.333], [10.402, 6.494, 5.968], [4.212, 9.53, 23.132], [9.469, 9.525, 23.144], [5.359, 0.777, 23.566], [5.791, 7.678, 18.263], [1.857, 2.717, 17.652], [0.433, 2.525, 21.748], [7.301, 8.63, 17.035], [5.685, 6.028, 21.747], [5.355, 4.279, 23.562], [8.858, 7.077, 14.96], [4.208, 6.026, 23.132], [8.215, 2.525, 21.562], [5.617, 1.014, 18.343], [1.55, 0.777, 22.03], [7.144, 4.335, 19.815], [3.061, 6.319, 19.41], [1.365, 7.678, 16.013], [8.562, 6.077, 19.5], [0.436, 9.526, 21.749], [8.21, 6.028, 21.561], [4.306, 0.816, 19.957], [9.75, 3.99, 19.428], [2.096, 4.35, 19.714], [1.545, 7.775, 22.026], [8.241, 10.437, 16.299], [3.02, 2.308, 19.478], [9.354, 8.03, 19.316], [2.919, 0.781, 23.505], [3.312, 9.603, 19.397], [0.112, 7.771, 23.56], [6.167, 4.398, 18.009], [5.355, 7.777, 23.563], [9.685, 0.705, 19.39], [6.886, 1.066, 20.003], [8.173, 0.777, 23.523], [9.006, 7.463, 16.783], [4.21, 2.526, 23.134], [4.862, 5.77, 18.55], [2.958, 6.023, 21.543], [5.141, 9.603, 18.268], [1.546, 4.275, 22.027], [2.964, 9.537, 21.545], [7.535, 10.263, 14.486], [5.69, 9.53, 21.753], [8.488, 2.22, 19.407], [7.563, 0.913, 17.82], [2.915, 4.278, 23.501], [9.467, 2.522, 23.144], [0.43, 6.024, 21.744], [6.956, 7.577, 19.89], [8.17, 7.777, 23.518], [6.8, 4.277, 22.044], [0.112, 4.274, 23.562], [5.179, 2.755, 13.97], [2.962, 2.524, 21.544], [9.832, 9.383, 16.981], [2.916, 7.779, 23.495], [1.812, 9.502, 18.059], [0.204, 9.498, 19.137], [1.685, 7.8, 19.91], [9.464, 6.023, 23.143], [7.398, 6.16, 17.755], [8.169, 4.276, 23.518], [8.219, 9.534, 21.562], [0.624, 4.445, 18.056], [0.116, 0.774, 23.565], [4.286, 7.845, 19.802], [6.804, 0.778, 22.047], [3.356, 6.579, 14.986], [5.689, 2.527, 21.754], [6.8, 7.778, 22.044], [8.13, 3.96, 14.987], [2.494, 1.697, 16.63], [9.056, 1.735, 15.796], [3.45, 1.005, 17.627], [3.391, 2.603, 15.664], [8.821, 3.218, 16.072], [8.222, 5.546, 14.115], [4.865, 2.974, 18.652], [3.726, 7.673, 17.174], [7.901, 9.372, 19.741], [1.769, 0.716, 19.942], [1.578, 0.868, 15.849], [4.98, 2.727, 15.491], [10.028, 6.092, 17.959], [9.273, 8.214, 13.526], [7.985, 3.336, 17.441], [2.639, 6.978, 16.348], [2.279, 5.751, 17.342], [5.394, 4.059, 16.08], [1.194, 9.549, 16.239], [10.216, 3.798, 16.408]]}, "structure_after_r2SCAN": {"cell_angstrom": [10.5, 10.5, 29.0], "elements": "O O O Si O Si O Si O O O Si Si O Si O Si O O Si O O O Si Si O O O Si Si O Si O Si O Si O Si O Si O O Si O Si O O O O Si O O O O O O O O O O Si O Si O Si O O O O O Si O Hf Hf O Hf O O O O O O Hf O Hf Hf O Hf O Hf O O O O O Hf Hf Hf O O Hf O Hf O O O O Hf Hf O O O Hf O O O Hf O O Hf O O O Hf O O O O O O Hf O Hf O O O Hf O O Hf O O Hf O P O O O P Li O O Li O O P O Li O P O O Li O", "tags": "11101001101000111110100100000011100101010110010010110101001111001000111022211212212212111122111211121212112121212212112221222121211121221212122111111111111111111111", "positions_angstrom": [[3.224, 5.674, 12.616], [4.471, 0.585, 10.003], [6.159, 8.044, 10.367], [3.048, 6.274, 8.665], [6.068, 3.579, 11.484], [3.704, 4.766, 6.2], [3.866, 1.414, 7.711], [6.419, 7.667, 11.933], [2.767, 8.284, 12.558], [5.513, 8.206, 5.586], [6.16, 1.009, 12.314], [8.765, 9.824, 6.518], [5.03, 0.634, 8.527], [2.208, 0.648, 5.762], [3.627, 7.115, 13.249], [7.292, 8.927, 12.443], [5.602, 7.068, 9.204], [0.28, 9.244, 12.495], [8.399, 1.637, 10.039], [8.962, 6.721, 6.709], [5.732, 2.066, 16.012], [8.94, 5.704, 7.989], [10.147, 10.12, 5.674], [1.976, 5.557, 11.567], [7.987, 1.631, 8.505], [7.657, 6.452, 5.739], [0.04, 3.918, 9.146], [5.44, 9.821, 7.636], [5.764, 9.775, 6.029], [8.961, 4.293, 8.786], [5.171, 7.484, 12.934], [6.755, 4.916, 10.898], [10.064, 10.199, 9.908], [3.611, 1.467, 6.11], [2.461, 5.691, 5.597], [5.32, 2.39, 12.298], [8.666, 0.412, 7.708], [9.542, 0.872, 10.884], [1.766, 6.825, 7.844], [1.054, 9.768, 9.44], [6.324, 6.992, 7.783], [8.12, 4.507, 10.152], [3.136, 1.419, 10.477], [6.371, 1.542, 8.578], [6.106, 6.777, 6.177], [2.059, 0.257, 10.242], [8.414, 3.063, 7.856], [5.112, 5.533, 5.774], [2.603, 5.723, 10.094], [1.471, 6.856, 6.235], [5.692, 5.58, 9.871], [1.407, 8.372, 10.168], [4.819, 0.511, 5.434], [1.213, 4.16, 11.609], [8.879, 8.308, 7.114], [3.791, 2.062, 11.849], [3.632, 4.993, 7.821], [3.628, 3.132, 5.788], [0.868, 6.66, 11.961], [0.172, 1.986, 11.105], [1.268, 8.255, 11.829], [7.147, 6.16, 11.962], [1.202, 9.896, 6.18], [1.726, 8.403, 5.7], [7.356, 10.542, 12.834], [1.096, 9.805, 7.784], [4.09, 7.516, 8.864], [7.354, 10.024, 5.701], [8.778, 0.499, 12.245], [2.361, 2.685, 9.785], [0.911, 3.203, 10.346], [10.402, 6.494, 5.968], [4.343, 10.105, 22.874], [9.6, 10.1, 22.887], [5.489, 1.352, 23.308], [5.921, 8.238, 18.026], [1.952, 3.262, 17.418], [0.563, 3.1, 21.49], [7.447, 9.161, 16.854], [5.815, 6.604, 21.49], [5.486, 4.855, 23.304], [8.963, 7.554, 14.732], [4.339, 6.602, 22.874], [8.345, 3.1, 21.304], [5.738, 1.553, 18.128], [1.68, 1.352, 21.772], [7.255, 4.9, 19.55], [3.188, 6.887, 19.171], [1.483, 8.175, 15.75], [8.677, 6.634, 19.247], [0.566, 10.102, 21.491], [8.341, 6.604, 21.303], [4.426, 1.375, 19.722], [9.856, 4.552, 19.199], [2.2, 4.908, 19.485], [1.675, 8.351, 21.768], [8.359, 10.95, 16.09], [3.147, 2.872, 19.229], [9.503, 8.576, 19.058], [3.049, 1.357, 23.247], [3.437, 10.16, 19.146], [0.242, 8.346, 23.302], [6.275, 4.959, 17.75], [5.485, 8.352, 23.305], [9.822, 1.286, 19.127], [7.011, 1.649, 19.761], [8.304, 1.352, 23.265], [9.132, 7.986, 16.537], [4.34, 3.102, 22.876], [4.975, 6.327, 18.288], [3.088, 6.599, 21.285], [5.248, 10.151, 18.011], [1.677, 4.85, 21.769], [3.094, 10.113, 21.287], [7.428, 10.567, 14.412], [5.82, 10.105, 21.495], [8.609, 2.781, 19.155], [7.69, 1.415, 17.597], [3.046, 4.853, 23.243], [9.597, 3.098, 22.886], [0.56, 6.599, 21.486], [7.088, 8.143, 19.638], [8.3, 8.353, 23.26], [6.931, 4.853, 21.786], [0.242, 4.849, 23.304], [5.264, 3.08, 13.783], [3.093, 3.1, 21.286], [9.972, 9.916, 16.723], [3.046, 8.354, 23.237], [1.944, 10.054, 17.786], [0.339, 10.065, 18.858], [1.823, 8.385, 19.648], [9.595, 6.598, 22.885], [7.512, 6.7, 17.505], [8.299, 4.851, 23.26], [8.349, 10.11, 21.304], [0.72, 4.975, 17.825], [0.247, 1.349, 23.307], [4.42, 8.402, 19.563], [6.935, 1.353, 21.789], [3.453, 6.903, 14.876], [5.82, 3.102, 21.496], [6.93, 8.353, 21.786], [8.243, 4.48, 14.736], [2.585, 2.232, 16.41], [9.105, 2.239, 15.498], [3.548, 1.551, 17.403], [3.493, 3.144, 15.46], [8.916, 3.723, 15.82], [8.432, 6.016, 13.829], [4.978, 3.536, 18.403], [3.804, 8.2, 16.955], [8.055, 9.915, 19.468], [1.891, 1.269, 19.68], [1.679, 1.414, 15.607], [5.077, 3.213, 15.293], [10.134, 6.615, 17.691], [9.337, 8.656, 13.313], [8.08, 3.851, 17.188], [2.727, 7.467, 16.157], [2.355, 6.28, 17.166], [5.521, 4.567, 15.796], [1.326, 10.07, 15.974], [10.314, 4.268, 16.19]]}, "run_times": ["melt and quench of 2 cells with the learned potential PET-MAD, 64 runs (164 atoms): 2,331 to 5,961 s each on 4 vCPUs (AMD EPYC, Intel Xeon).", "r²SCAN relaxation, 128 runs (164 atoms): 110 to 1,378 s each on 16 vCPUs (AMD EPYC, Intel Xeon).", "HSE06 single point, 4 runs (164 atoms): 411 to 694 s each on 16 vCPUs (AMD EPYC, Intel Xeon)."]}